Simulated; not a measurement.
{"formula": "Al2Ge2O7", "space_group": "C2/c", "property": "core-level binding energy in X-ray photoemission", "of": {"line": "Ge 3d5/2"}, "method": {"name": "HSE06 without the valence electrons' spin–orbit coupling, with a core electron taken out of one atom in a supercell of 88 atoms, and the valence electrons relaxed (ΔSCF)", "program": "dft", "known_error": "In our tests without moments, this calculation in HSE06 put 15 measured lines of elements past Ti too low by 0.4 to 2.8 eV, so only differences between one element's crystals should be set against measurements."}, "notes": ["The hole leaves the supercell charged. The DFT code adds 0.69 eV for its periodic images, with the electrons' permittivity of 2.9 to 3.0 that it gives in r²SCAN.", "Counted from the valence band's top, an energy tells as much of that top as of the atom's charge, and a spectrum that is counted from the Fermi level would lie higher.", "The energies are the calculation's own, with no measured line to set their scale. In the supercell, the DFT code's search for a lower state of the electrons was off. Satellites, vibrations and surfaces are left out.", "The remaining notes are on the crystal's structure and ground state.", "The gap in r²SCAN is typically 20 to 30% too narrow, by our tests."], "values": {"binding_energy_from_the_valence_band_top_eV": 28.55, "counted_from": "the valence band's top"}, "structure": {"cell": {"a": 7.159, "b": 7.742, "c": 9.716, "beta": 110.5}, "sites": [["Al", "8f", 0.1706, 0.0769, 0.4788], ["Ge", "8f", 0.2406, 0.2518, 0.7945], ["O", "4e", 0, 0.6657, 0.25], ["O", "8f", 0.1008, 0.0831, 0.1026], ["O", "8f", 0.2111, 0.2723, 0.3714], ["O", "8f", 0.2135, 0.4314, 0.1016]], "relaxed_in": "r²SCAN", "starting_structure": "a measured one from the Crystallography Open Database"}, "ground_state": {"method": "r²SCAN", "program": "dft", "energy_above_hull_meV_per_atom": 28, "magnetic_order": "none"}, "notes_on_the_results": {"notes": ["The same calculation in plain r²SCAN gives 30.21 eV. Part of that difference is the core's own, and alike in all of the element's crystals."]}, "run_times": {"this_property": ["HSE06 single point (22 atoms, 36 k-points): 28 s on 16 vCPUs (Intel Xeon).", "r²SCAN DFPT permittivity and Born charges with their ground state (22 atoms, 45 k-points, 45-point k-mesh for the density and further k-points of its own for the field's response): 11 s on 16 vCPUs (AMD EPYC).", "pydefect, image-charge correction: 1 s on 4 vCPUs (AMD EPYC).", "HSE06 ΔSCF core-level binding energy from a ground state and a spin-polarised core-hole run (88 atoms, 9 k-points): 57 min on 32 vCPUs (AMD EPYC).", "r²SCAN single point (22 atoms, 36 k-points): 10 s on 4 vCPUs (Intel Xeon).", "r²SCAN ΔSCF core-level binding energy from a ground state and a spin-polarised core-hole run (88 atoms, 9 k-points): 79 s on 16 vCPUs (AMD EPYC).", "Together these used 31 vCPU-hours."]}}